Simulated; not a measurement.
{"formula": "Ca4HfN4", "space_group": "P-1", "property": "band gap", "method": {"name": "HSE06, without phonons or spin–orbit coupling, but for the values that name the coupling", "program": "dft", "known_error": "In our tests on 150 semiconductors to which it gave 1 to 4 eV, HSE06 missed the measured gap by 0.3 eV on average, and was up to about 1 eV too narrow in ionic ones."}, "notes": ["The change that spin–orbit coupling makes to the gap is from HSE06 made self-consistent with it.", "Coordinates of k are in the reciprocal axes of the conventional cell."], "values": {"band_gap_eV": 2.15, "gap_type": "indirect", "valence_top_at": "zone-boundary point k = (0.5, 0.5, 0.5)", "conduction_bottom_at": "Γ", "least_direct_gap_eV": 2.28, "least_direct_gap_at": "Γ", "band_gap_with_spin_orbit_eV": 2.15, "least_direct_gap_with_spin_orbit_eV": 2.27}, "structure": {"cell": {"a": 6.095, "b": 6.099, "c": 9.253, "alpha": 84.8, "beta": 70.78, "gamma": 68.45}, "sites": [["Ca", "2i", 0.0407, 0.2462, 0.4032], ["Ca", "2i", 0.2639, 0.2444, 0.9924], ["Ca", "2i", 0.3099, 0.7311, 0.8075], ["Ca", "2i", 0.4505, 0.2635, 0.5738], ["Hf", "2i", 0.1062, 0.7192, 0.2367], ["N", "2i", 0.0741, 0.4878, 0.802], ["N", "2i", 0.1848, 0.0155, 0.6159], ["N", "2i", 0.3029, 0.5141, 0.3779], ["N", "2i", 0.3061, 0.8459, 0.0477]], "relaxed_in": "r²SCAN", "starting_structure": "a calculated one from the Materials Project"}, "ground_state": {"method": "r²SCAN", "program": "dft", "energy_above_hull_meV_per_atom": 0, "band_gap_eV": 1.63, "band_gap_with_spin_orbit_eV": 1.63, "magnetic_order": "none"}, "run_times": {"this_property": ["HSE06 single point with band energies, 2 runs (18 atoms): 21 s (18 k-points, bands at 1 k-point) and 38 s (40 k-points, bands at 4 k-points) on 16 vCPUs (AMD EPYC).", "HSE06+SOC single point with band energies (18 atoms, 18 k-points, bands at 1 k-point): 87 s on 32 vCPUs (AMD EPYC).", "Together these used 62 vCPU-minutes."]}}